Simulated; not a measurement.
{"formula": "MnVF5", "space_group": "C2/c", "property": "Raman spectrum", "method": {"name": "harmonic modes at Γ, from force constants by displacements in r²SCAN+U", "program": "The DFT code, with our own scripts for the modes and their symmetries", "known_error": "In our tests on 11 magnets with a gap, ten of them with a U, half of 62 measured Raman lines were met within 1.2%, and nine in ten within 3.8%."}, "notes": ["Only a few kinds of bond are examined in naming a mode's motion, so it may also stretch others.", "Scattering by magnons is left out.", "The remaining notes are on the crystal's structure and ground state.", "In our tests on five chlorides and bromides, the gap in r²SCAN with a U was up to 1.5 eV too narrow. We have tested no fluoride, whose gap may be several eV too narrow.", "r²SCAN+U can choose the wrong magnetic order, or give one to a crystal that really has none."], "values": {"lines_allowed_by_symmetry": 18, "strongest_line_cm-1": null, "strongest_line_percent_of_area": null, "strongest_line_efficiency_1e-9_per_cm_per_sr": null, "total_efficiency_1e-9_per_cm_per_sr": null, "lines": [{"frequency_cm-1": 46, "symmetry": "Bg", "kinetic_energy_and_motion": "F 99%"}, {"frequency_cm-1": 59, "symmetry": "Bg", "kinetic_energy_and_motion": "F 99%"}, {"frequency_cm-1": 84, "symmetry": "Ag", "kinetic_energy_and_motion": "F 100%"}, {"frequency_cm-1": 126, "symmetry": "Bg", "kinetic_energy_and_motion": "F 54%, Mn 46%"}, {"frequency_cm-1": 142, "symmetry": "Ag", "kinetic_energy_and_motion": "F 97%"}, {"frequency_cm-1": 171, "symmetry": "Ag", "kinetic_energy_and_motion": "Mn 88%"}, {"frequency_cm-1": 188, "symmetry": "Ag", "kinetic_energy_and_motion": "F 96%"}, {"frequency_cm-1": 219, "symmetry": "Bg", "kinetic_energy_and_motion": "F 79%, Mn 21%"}, {"frequency_cm-1": 231, "symmetry": "Bg", "kinetic_energy_and_motion": "Mn 71%, F 29%"}, {"frequency_cm-1": 245, "symmetry": "Ag", "kinetic_energy_and_motion": "F 98%"}, {"frequency_cm-1": 248, "symmetry": "Bg", "kinetic_energy_and_motion": "F 50%, Mn 50%"}, {"frequency_cm-1": 271, "symmetry": "Bg", "kinetic_energy_and_motion": "F 96%"}, {"frequency_cm-1": 317, "symmetry": "Ag", "kinetic_energy_and_motion": "F 98%"}, {"frequency_cm-1": 459, "symmetry": "Ag", "kinetic_energy_and_motion": "F 100%; stretches V–F"}, {"frequency_cm-1": 473, "symmetry": "Bg", "kinetic_energy_and_motion": "F 99%; stretches V–F"}, {"frequency_cm-1": 506, "symmetry": "Bg", "kinetic_energy_and_motion": "F 98%; stretches V–F"}, {"frequency_cm-1": 589, "symmetry": "Ag", "kinetic_energy_and_motion": "F 100%; stretches V–F"}, {"frequency_cm-1": 605, "symmetry": "Bg", "kinetic_energy_and_motion": "F 97%; stretches V–F"}], "optical_modes_by_where_symmetry_allows_them": {"Raman": "8Ag + 10Bg", "infrared": "10Au + 11Bu"}}, "structure": {"cell": {"a": 8.726, "b": 6.284, "c": 7.536, "beta": 115.94}, "sites": [["Mn", "4e", 0, 0.4613, 0.25], ["V", "4a", 0, 0, 0], ["F", "4e", 0, 0.1075, 0.25], ["F", "8f", 0.0199, 0.2995, 0.9612], ["F", "8f", 0.2404, 0.0318, 0.6297]], "relaxed_in": "r²SCAN+U (U = 1.7 eV on Mn and 1 eV on V)", "starting_structure": "a calculated one from the Alexandria database"}, "ground_state": {"method": "r²SCAN+U", "program": "dft", "energy_above_hull_meV_per_atom": 6, "magnetic_order": "ferromagnetic"}, "notes_on_the_results": {"notes": ["The lines' areas aren't calculated. The DFT code gives a magnet's only in a GGA, and in PBEsol without a U this one has no gap, or almost none.", "A separate calculation of its harmonic spectrum, by frozen waves, found no imaginary mode at its own wavevectors."]}, "run_times": {"this_property": ["r²SCAN+U finite-difference Γ-point phonons with their ground state (14 atoms, 75 k-points, spin-polarised): 6.5 min on 16 vCPUs (Intel Xeon).", "PBEsol single point (14 atoms, 63 k-points, spin-polarised): 29 s on 4 vCPUs (Intel Xeon).", "Together these used 1.8 vCPU-hours."]}}